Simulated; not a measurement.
{"formula": "BaMgMo2O8", "space_group": "P-3m1", "property": "band gap", "method": {"name": "HSE06, without phonons or spin–orbit coupling, but for the values that name the coupling", "program": "dft"}, "notes": ["HSE06's band edges were sought on its k-mesh, at points where the ground state's bands lie at or near their edges, and where its own levels pointed to a narrower gap. So a place that symmetry doesn't fix is usually taken from those bands, and is only rough.", "Coordinates of k are in the reciprocal axes of the conventional cell."], "structure": {"cell": {"a": 5.715, "c": 7.141}, "sites": [["Ba", "1a", 0, 0, 0], ["Mg", "1b", 0, 0, 0.5], ["Mo", "2d", "1/3", "2/3", 0.247], ["O", "2d", "1/3", "2/3", 0.0018], ["O", "6i", 0.1626, 0.8374, 0.3199]], "relaxed_in": "r²SCAN", "starting_structure": "a calculated one from the Alexandria database"}, "values": {"band_gap_eV": 5.71, "gap_type": "indirect", "valence_top_at": "Γ", "conduction_bottom_at": "near k = (0, 0.38, 0.31)", "least_direct_gap_eV": 5.77, "least_direct_gap_at": "Γ", "band_gap_with_spin_orbit_eV": 5.71}, "ground_state": {"method": "r²SCAN", "program": "dft", "energy_above_hull_meV_per_atom": 19, "band_gap_eV": 4.62, "magnetic_order": "none"}, "notes_on_the_results": {"notes": ["Spin–orbit coupling doesn't change the gap in r²SCAN on this structure, and so is taken not to change HSE06's."], "on_the_method": {"known_error": "In our tests on 35 oxides of early transition metals to which it gave over 4 eV, HSE06's gap was always wider than the measured one, mostly an edge of absorption, by 1.0 eV on average."}}, "run_times": {"this_property": ["HSE06 single point with band energies (12 atoms, 36 k-points, bands at 4 k-points): 16 s on 16 vCPUs (AMD EPYC).", "r²SCAN+SOC single point with band energies (12 atoms, 4×4×4 k-mesh, with a search for the band edges over many further k-points): 9 s on 16 vCPUs (AMD EPYC).", "Together these used 6.7 vCPU-minutes.", "Of these, the runs added for a study of the band edges with spin–orbit coupling (methods run: r²SCAN+SOC) used 2.4 vCPU-minutes.", "A calculation may also rest on runs that weren't added for it."]}}